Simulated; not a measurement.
{"material": "Ni(001) on V₂O₅(001) (shcherbinaite structure)", "family": "metal films on oxides and halides", "design": {"metal": "Ni(001)", "substrate": "V2O5(001)"}, "interface": "Ni(001) on V₂O₅(001) (shcherbinaite structure)", "metal_structure": "fcc", "model": "A clean film on a clean face, at 0 K. It is strained to a common cell with at least six of its atoms to a layer, and never to a smaller one or a multiple of that, even where the two lattices match, so it usually meets the face at many different sites. The work of adhesion is the work to part them, or twice the metal's surface energy if that is less. The contact angle follows from it by the Young–Dupré equation.", "method": "r²SCAN+rVV10 with PAW at 450 eV, in the DFT code. The learned potential PET-MAD searched for the face's reconstruction and the film's placing, and DFT relaxed the lowest that it found, with the ceramic's lower half held and the film's outer layers rigid. There is no dipole correction. Each material's crystal and surface energy, and an insulator's band edges, were calculated once beforehand, and aren't among this design's timed runs.", "check_against_measurements": {"summary": "The work of adhesion was compared with published wetting, mostly read at second hand (Harding 1970, Ogino 1973, Li 1992, Gladkikh 2015, and others). Nearly all is of liquid drops, whose works were divided by 0.78, the median ratio of the liquids' measured tensions to the calculated surface energies. On 46 pairs, changes were 0.73 J/m² off, against 0.84 for predicting none, but changes of substrate alone were no better than predicting none, and Fe, Co and Ni on silica came out about 1 J/m² too low. So the least change is supported only for a change of metal. A single contact angle, fitted to all pairs, does better, at 0.60. Pairs that reacted in the laboratory were left out, though some are allowed here, such as Ti on MgO. The angle was not scored, and the height and the barrier are unchecked. Three pairs that were found later, on Y₂O₃ and BaTiO₃, were missed by 0.4 to 0.6 J/m², and leave those figures nearly as they are. Only 16 of the listed crystals were compared, so the rest are unchecked, as are films of Sb, Bi and compounds.", "properties": {"work of adhesion": {"bar": "missed, with an error in a change of 0.73 J/m² where at most 0.45 was allowed, and 73% of signs right where 80% were needed", "least_change_taken_as_resolved": "0.8 J/m²"}}, "failed": {"a work of adhesion's change between two substrates": "an error in a change of 0.68 J/m², against a bar of 0.45 and 0.60 for predicting no change"}}, "known_limit": "The work to part is the strained film's, while the metal's surface energy is the unstrained one. The contact angle, the cap on the work of adhesion and any interface energy therefore mix the two, and may be biased where the strain changes the film's area by over 5%, as it does in this cell. The size of that bias wasn't calculated.", "warnings": ["A barrier below about 1 eV may be no barrier at all, since r²SCAN's Fermi level stops near its own conduction edge, which lies up to 0.8 eV below HSE06's.", "The pair was screened for reactions by a potential with no spin, which can miss this metal's.", "There is no Hubbard U, and no spin unless the metal is a magnet, so electrons that pass to the oxide's cations are poorly described."], "work_of_adhesion_J_per_m2": 1.42, "work_to_part_J_per_m2": 1.42, "work_to_part_before_sides_relax_J_per_m2": 2.07, "work_to_part_by_PET_MAD_J_per_m2": 0.97, "given_back_as_sides_relax_J_per_m2": {"film": 0.06, "ceramic": 0.59}, "contact_angle_degrees": 121, "metal_surface_energy_J_per_m2": 2.91, "ceramic_surface_energy_mean_of_both_faces_J_per_m2": 0.26, "first_layer_above_highest_ceramic_atom_angstrom": 1.37, "first_layer_to_nearest_ceramic_atom": {"Ni–O": {"least_angstrom": 1.84, "mean_angstrom": 2.55, "film_atoms": 15, "film_atoms_near_the_least": 7, "near_means_within_angstrom": 0.35}, "Ni–V": {"least_angstrom": 3.32, "mean_angstrom": 3.72, "film_atoms": 15, "film_atoms_near_the_least": 7, "near_means_within_angstrom": 0.35}}, "in_the_top_angstrom_of_a_cell_of_the_bare_face": "2 O", "area_angstrom2": 81.7, "film_principal_strains": [-0.038, -0.0573], "angle_as_laid_between_film_shortest_in_plane_bond_and_face_shortest_repeat_degrees": 0.0, "k_mesh": [4, 2, 1], "electron_barrier_with_HSE06_edges_eV": 0.6, "ceramic_HSE06_gap_on_its_mesh_eV": 3.27, "barrier_range_over_the_middle_atoms_eV": 0.54, "barrier_definition": "The bulk's HSE06 conduction edge, lined up on the electrostatic potential at the slab's middle atoms, less the slab's r²SCAN+rVV10 Fermi level. The range is the span of those atoms' line-ups. That span is between single sites of a thin, relaxed slab, and isn't the mean's error. In 173 test designs the innermost atoms alone moved the mean by at most about 0.25 eV.", "bulk_HSE06_and_r2SCAN_edges_seconds_on_16_CPUs": 74, "crystals": ["V₂O₅ is indexed in Pmmn, with a = 3.537 Å, b = 11.553 Å, c = 4.222 Å, as DFT relaxed it. It started from the Crystallography Open Database's entry 2020756, which PET-MAD relaxed first."], "structure_relaxed_by_PET_MAD": {"cell_angstrom": [[7.074, 0.0, 0.0], [0.0, 11.553, 0.0], [0.0, 0.0, 26.203]], "elements": ["O", "O", "O", "O", "V", "V", "V", "V", "O", "O", "O", "O", "O", "O", "O", "O", "O", "O", "O", "O", "V", "V", "V", "V", "O", "O", "O", "O", "O", "O", "O", "O", "V", "V", "V", "V", "O", "O", "O", "O", "O", "O", "O", "O", "O", "O", "O", "O", "V", "V", "V", "V", "O", "O", "O", "O", "Ni", "Ni", "Ni", "Ni", "Ni", "Ni", "Ni", "Ni", "Ni", "Ni", "Ni", "Ni", "Ni", "Ni", "Ni", "Ni", "Ni", "Ni", "Ni", "Ni", "Ni", "Ni", "Ni", "Ni", "Ni", "Ni", "Ni", "Ni", "Ni", "Ni", "Ni", "Ni", "Ni", "Ni", "Ni", "Ni", "Ni", "Ni", "Ni", "Ni", "Ni", "Ni", "Ni", "Ni", "Ni", "Ni", "Ni", "Ni", "Ni", "Ni", "Ni", "Ni", "Ni", "Ni", "Ni", "Ni", "Ni", "Ni", "Ni", "Ni"], "positions_angstrom": [[1.769, 7.508, 5.5], [5.306, 7.508, 5.5], [1.769, 4.046, 5.501], [5.306, 4.046, 5.501], [1.769, 7.501, 7.059], [5.306, 7.501, 7.059], [1.769, 4.054, 7.06], [5.306, 4.054, 7.06], [1.769, 5.778, 7.499], [5.306, 5.778, 7.499], [0.0, 3.637, 7.532], [3.537, 3.637, 7.532], [0.0, 7.918, 7.531], [3.538, 7.918, 7.531], [1.769, 2.05, 7.565], [5.306, 2.05, 7.565], [1.769, 9.505, 7.565], [5.306, 9.505, 7.565], [0.0, 0.001, 7.566], [3.537, 0.001, 7.566], [0.0, 9.844, 8.079], [3.537, 9.844, 8.079], [0.0, 1.71, 8.079], [3.537, 1.71, 8.079], [0.0, 9.858, 9.652], [3.537, 9.858, 9.652], [0.0, 1.695, 9.652], [3.537, 1.695, 9.652], [1.768, 7.472, 9.777], [5.306, 7.472, 9.777], [1.768, 4.081, 9.777], [5.306, 4.081, 9.777], [1.768, 7.482, 11.35], [5.304, 7.462, 11.341], [1.769, 4.099, 11.338], [5.306, 4.079, 11.35], [1.776, 5.794, 11.909], [5.312, 5.763, 11.918], [7.088, 3.752, 11.871], [3.529, 3.75, 11.87], [7.07, 7.798, 11.882], [3.548, 7.797, 11.885], [1.772, 2.094, 11.601], [5.31, 2.125, 11.891], [1.775, 9.422, 11.915], [5.31, 9.434, 11.687], [7.063, 11.53, 11.904], [3.557, 11.53, 11.902], [7.046, 9.813, 12.165], [3.577, 9.814, 12.169], [7.121, 1.737, 12.1], [3.5, 1.737, 12.098], [6.871, 9.789, 13.877], [3.763, 9.796, 13.88], [7.394, 1.773, 13.782], [3.238, 1.771, 13.782], [8.865, 15.813, 15.361], [8.854, 13.366, 15.067], [8.874, 10.938, 15.437], [8.864, 8.488, 15.395], [7.682, 17.912, 15.111], [6.502, 15.799, 15.353], [6.458, 13.373, 15.336], [6.53, 10.963, 15.315], [6.523, 8.51, 15.24], [5.322, 17.905, 15.054], [11.228, 15.798, 15.354], [11.248, 13.374, 15.337], [11.218, 10.964, 15.317], [11.203, 8.511, 15.237], [10.038, 17.912, 15.109], [10.047, 16.778, 17.185], [10.021, 14.472, 17.096], [10.039, 12.16, 17.117], [10.056, 9.815, 17.152], [10.06, 7.511, 17.169], [7.686, 16.777, 17.186], [7.698, 14.471, 17.093], [7.692, 12.16, 17.114], [7.679, 9.815, 17.15], [7.672, 7.511, 17.171], [5.329, 16.791, 17.172], [5.323, 14.472, 17.122], [5.328, 12.135, 17.087], [5.33, 9.817, 17.12], [5.329, 7.528, 17.094], [8.866, 15.611, 18.97], [8.866, 13.3, 18.97], [8.866, 10.99, 18.97], [8.866, 8.679, 18.97], [8.866, 17.922, 18.97], [6.508, 15.611, 18.97], [6.508, 13.3, 18.97], [6.508, 10.99, 18.97], [6.508, 8.679, 18.97], [6.508, 17.922, 18.97], [11.224, 15.611, 18.97], [11.224, 13.3, 18.97], [11.224, 10.99, 18.97], [11.224, 8.679, 18.97], [11.224, 17.922, 18.97], [10.045, 16.766, 20.703], [10.045, 14.456, 20.703], [10.045, 12.145, 20.703], [10.045, 9.835, 20.703], [10.045, 7.524, 20.703], [7.687, 16.766, 20.703], [7.687, 14.456, 20.703], [7.687, 12.145, 20.703], [7.687, 9.835, 20.703], [7.687, 7.524, 20.703], [5.328, 16.766, 20.703], [5.328, 14.456, 20.703], [5.328, 12.145, 20.703], [5.328, 9.835, 20.703], [5.328, 7.524, 20.703]]}, "structure_relaxed_by_DFT": {"cell_angstrom": [[7.074, 0.0, 0.0], [0.0, 11.553, 0.0], [0.0, 0.0, 26.203]], "elements": ["O", "O", "O", "O", "V", "V", "V", "V", "O", "O", "O", "O", "O", "O", "O", "O", "O", "O", "O", "O", "V", "V", "V", "V", "O", "O", "O", "O", "O", "O", "O", "O", "V", "V", "V", "V", "O", "O", "O", "O", "O", "O", "O", "O", "O", "O", "O", "O", "V", "V", "V", "V", "O", "O", "O", "O", "Ni", "Ni", "Ni", "Ni", "Ni", "Ni", "Ni", "Ni", "Ni", "Ni", "Ni", "Ni", "Ni", "Ni", "Ni", "Ni", "Ni", "Ni", "Ni", "Ni", "Ni", "Ni", "Ni", "Ni", "Ni", "Ni", "Ni", "Ni", "Ni", "Ni", "Ni", "Ni", "Ni", "Ni", "Ni", "Ni", "Ni", "Ni", "Ni", "Ni", "Ni", "Ni", "Ni", "Ni", "Ni", "Ni", "Ni", "Ni", "Ni", "Ni", "Ni", "Ni", "Ni", "Ni", "Ni", "Ni", "Ni", "Ni", "Ni", "Ni"], "positions_angstrom": [[1.769, 7.508, 5.5], [5.306, 7.508, 5.5], [1.769, 4.046, 5.501], [5.306, 4.046, 5.501], [1.769, 7.501, 7.059], [5.306, 7.501, 7.059], [1.769, 4.054, 7.06], [5.306, 4.054, 7.06], [1.769, 5.778, 7.499], [5.306, 5.778, 7.499], [0.0, 3.637, 7.532], [3.537, 3.637, 7.532], [0.0, 7.918, 7.531], [3.538, 7.918, 7.531], [1.769, 2.05, 7.565], [5.306, 2.05, 7.565], [1.769, 9.505, 7.565], [5.306, 9.505, 7.565], [0.0, 0.001, 7.566], [3.537, 0.001, 7.566], [0.0, 9.844, 8.079], [3.537, 9.844, 8.079], [0.0, 1.71, 8.079], [3.537, 1.71, 8.079], [0.0, 9.858, 9.652], [3.537, 9.858, 9.652], [0.0, 1.695, 9.652], [3.537, 1.695, 9.652], [1.768, 7.472, 9.777], [5.306, 7.472, 9.777], [1.768, 4.081, 9.777], [5.306, 4.081, 9.777], [1.771, 7.483, 11.353], [5.308, 7.463, 11.346], [1.772, 4.097, 11.343], [5.31, 4.076, 11.356], [1.771, 5.792, 11.922], [5.31, 5.768, 11.936], [7.09, 3.753, 11.892], [3.529, 3.754, 11.891], [7.071, 7.803, 11.889], [3.544, 7.802, 11.892], [1.774, 2.107, 11.575], [5.311, 2.141, 11.851], [1.772, 9.409, 11.864], [5.306, 9.413, 11.705], [7.046, 11.517, 11.847], [3.571, 11.516, 11.85], [7.051, 9.821, 12.147], [3.565, 9.82, 12.15], [7.122, 1.732, 12.067], [3.501, 1.732, 12.066], [6.933, 9.825, 13.874], [3.683, 9.825, 13.88], [7.411, 1.719, 13.757], [3.226, 1.723, 13.758], [8.864, 15.817, 15.362], [8.859, 13.352, 15.103], [8.861, 10.933, 15.402], [8.863, 8.451, 15.379], [7.688, 17.901, 15.027], [6.503, 15.801, 15.339], [6.451, 13.365, 15.319], [6.501, 10.978, 15.316], [6.516, 8.498, 15.25], [5.33, 17.9, 14.993], [11.226, 15.8, 15.34], [11.269, 13.362, 15.317], [11.22, 10.976, 15.317], [11.21, 8.498, 15.251], [10.046, 17.9, 15.029], [10.046, 16.777, 17.159], [10.026, 14.464, 17.074], [10.033, 12.15, 17.092], [10.046, 9.814, 17.118], [10.054, 7.509, 17.146], [7.68, 16.778, 17.158], [7.699, 14.465, 17.074], [7.691, 12.15, 17.091], [7.68, 9.814, 17.117], [7.664, 7.509, 17.144], [5.326, 16.778, 17.146], [5.325, 14.466, 17.109], [5.325, 12.135, 17.101], [5.326, 9.814, 17.105], [5.322, 7.514, 17.097], [8.863, 15.61, 18.958], [8.863, 13.299, 18.958], [8.863, 10.989, 18.958], [8.863, 8.678, 18.958], [8.863, 17.921, 18.958], [6.505, 15.61, 18.958], [6.505, 13.299, 18.958], [6.505, 10.989, 18.958], [6.505, 8.678, 18.958], [6.505, 17.921, 18.958], [11.221, 15.61, 18.958], [11.221, 13.299, 18.958], [11.221, 10.989, 18.958], [11.221, 8.678, 18.958], [11.221, 17.921, 18.958], [10.042, 16.765, 20.691], [10.042, 14.455, 20.691], [10.042, 12.144, 20.691], [10.042, 9.833, 20.691], [10.042, 7.523, 20.691], [7.684, 16.765, 20.691], [7.684, 14.455, 20.691], [7.684, 12.144, 20.691], [7.684, 9.833, 20.691], [7.684, 7.523, 20.691], [5.326, 16.765, 20.691], [5.326, 14.455, 20.691], [5.326, 12.144, 20.691], [5.326, 9.833, 20.691], [5.326, 7.523, 20.691]]}, "notes_on_the_results": {"warnings": ["The ceramic itself would cleave for less than the work of adhesion, at 0.52 J/m²."]}, "run_times": ["search of a film's placings with PET-MAD (116 atoms): 209 s on 16 vCPUs (AMD EPYC).", "r²SCAN+rVV10 relaxation of a slab (116 atoms): 352 s on 60 vCPUs (Intel Xeon).", "r²SCAN+rVV10 relaxation of a slab, 4 runs (56 to 60 atoms): 34 to 627 s each on 16 vCPUs (AMD EPYC).", "r²SCAN+rVV10 levels of a slab (116 atoms): 128 s on 60 vCPUs (Intel Xeon)."]}